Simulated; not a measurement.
{"formula": "Ag8SnSe6", "space_group": "Pmn2_1", "property": "the band gap in LAK, TASK, mTASK or HLE17, semilocal stand-ins for a hybrid", "method": {"name": "a meta-GGA made for gaps, starting from the crystal as relaxed in r²SCAN", "program": "VASP 6.6.1", "settings": {"functional": "LAK"}, "run_in": "LAK", "in_general": "Each meta-GGA is self-consistent on the ground state's structure and magnetic order, without spin–orbit coupling. Against measured gaps, our mean signed errors for s–p semiconductors and for insulators over 4.5 eV were: TASK +0.1 and −0.5 eV, mTASK +0.4 and +0.5, LAK −0.2 and −2.4, HLE17 −0.3 and −1.7, and r²SCAN −0.6 and −2.5. All were low for oxides with empty d shells, and TASK averaged −0.7 in oxides and fluorides. VASP gives the levels, and our own scripts find the band edges. Any check in GPAW calls Libxc through a wrapper of our own for LAK and HLE17, and makes some of its PAW files afresh."}, "structure": {"cell": {"a": 8.057, "b": 7.843, "c": 11.028}, "sites": [["Ag", "2a", 0, 0.1224, 0], ["Ag", "2a", 0, 0.2096, 0.4288], ["Ag", "4b", 0.2181, 0.6663, 0.0978], ["Ag", "4b", 0.212, 0.612, 0.8244], ["Ag", "4b", 0.1921, 0.0338, 0.2226], ["Sn", "2a", 0, 0.7486, 0.475], ["Se", "2a", 0, 0.3128, 0.2031], ["Se", "2a", 0, 0.5007, 0.6225], ["Se", "2a", 0, 0.7915, 0.9561], ["Se", "2a", 0, 1.0051, 0.613], ["Se", "4b", 0.2405, 0.2538, 0.8479]], "relaxed_in": "r²SCAN", "starting_structure": "a measured one from the Crystallography Open Database"}, "values": {"band_gap_in_LAK_in_eV": 0.74, "excess_of_the_least_direct_gap_over_the_band_gap_in_LAK_in_eV": 0}, "notes_on_the_results": {"notes": ["Band gap in LAK, by VASP, on the structure that r²SCAN gave: 0.74 eV, direct, at Γ.", "Band gap in r²SCAN itself, by our DFT code in the ground state: 0.37 eV, direct, at Γ."]}, "run_times": {"this_calculation": ["VASP, LAK ground state and band-edge search (30 atoms, 36 k-points): 45 min on 16 vCPUs (AMD EPYC)."]}}